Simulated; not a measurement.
{"formula": "NaFe2(HPO4)(PO4)", "space_group": "P-1", "property": "band gap", "method": {"name": "HSE06, without phonons or spin–orbit coupling", "program": "dft", "known_error": "In our tests on 44 magnetic insulators of 3d metals, HSE06 missed the measured gap, mostly an edge of absorption, by 0.7 eV on average, and was usually too wide."}, "notes": ["The least direct gap is taken within one spin.", "HSE06's band edges were sought on its k-mesh, at points where the ground state's bands lie at or near their edges, and where its own levels pointed to a narrower gap. So a place that symmetry doesn't fix is usually taken from those bands, and is only rough.", "Excitations within a partly filled d shell can absorb light far below this gap.", "Coordinates of k are in the reciprocal axes of the conventional cell.", "The remaining notes are on the crystal's structure and ground state.", "r²SCAN+U can choose the wrong magnetic order, or give one to a crystal that really has none."], "structure": {"cell": {"a": 5.192, "b": 8.501, "c": 8.866, "alpha": 94.53, "beta": 100.69, "gamma": 105.28}, "sites": [["Na", "2i", 0.0745, 0.313, 0.3133], ["Fe", "2i", 0.1839, 0.8804, 0.0931], ["Fe", "2i", 0.2779, 0.396, 0.7271], ["H", "2i", 0.4256, 0.9383, 0.624], ["P", "2i", 0.3517, 0.7473, 0.4263], ["P", "2i", 0.3781, 0.2571, 0.063], ["O", "2i", 0.1001, 0.6005, 0.365], ["O", "2i", 0.2069, 0.2587, 0.899], ["O", "2i", 0.1895, 0.1185, 0.1289], ["O", "2i", 0.3034, 0.8238, 0.584], ["O", "2i", 0.348, 0.7736, 0.9469], ["O", "2i", 0.38, 0.8792, 0.3171], ["O", "2i", 0.3893, 0.3085, 0.5396], ["O", "2i", 0.4167, 0.4178, 0.166]], "relaxed_in": "r²SCAN+U (U = 2.5 eV on Fe)", "starting_structure": "a calculated one from the Materials Project"}, "values": {"band_gap_eV": 3.74, "gap_type": "between opposite spins", "valence_top_at": "near k = (0.16, −0.47, 0.29)", "conduction_bottom_at": "Γ", "least_direct_gap_eV": 3.83, "least_direct_gap_at": "Γ", "sizes_of_the_largest_moments_within_atomic_spheres_μB": {"Fe": 3.36}}, "ground_state": {"method": "r²SCAN+U", "program": "dft", "energy_above_hull_meV_per_atom": 22, "band_gap_eV": 3.02, "magnetic_order": "ferrimagnetic"}, "notes_on_the_results": {"notes": ["The valence top is in the spin of the positive moments, and the conduction bottom in the other.", "The remaining notes are on the crystal's structure and ground state.", "Its opposed Fe moments are equal, as in an antiferromagnet, and it counts as ferrimagnetic only because no symmetry relates their sites."]}, "run_times": {"this_property": ["HSE06 single point with band energies (28 atoms, 18 k-points, bands at 8 k-points, spin-polarised): 1.7 min on 16 vCPUs (AMD EPYC)."]}}